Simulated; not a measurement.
{"material": "Pm-3m HfIr₃(110) on Cmce CoGe₂(110)", "family": "joints between two conductors", "design": {"substrate": "CoGe2", "film": "HfIr3", "fit": 1}, "method": "One abrupt interface between two stoichiometric slabs in vacuum, at 0 K, with the film strained to the substrate. Indices are on the axes of each space group's standard setting. Each crystal was relaxed beforehand in r²SCAN+rVV10 in VASP. The learned potential PET-MAD ranked its faces and endings, and with D3 chose the arrangement, and but for magnetic metals and some other magnets set the film's thinning and inner displacements and each slab's far face, which DFT holds as they are. r²SCAN+rVV10 in our DFT code (PAW, 480 eV, dipole correction) relaxed up to 6 Å on each side of the interface, and the same atoms of each slab alone, for up to three pairs of endings. The values are those of the pair with the highest work of separation less the cost of its two cuts, which is the potential's less what the bare slabs gain in DFT.", "check_against_measurements": {"summary": "The works were compared with published values for 30 pairs. The 6 pairs of solid elements, whose values rest on estimated surface energies, were 0.27 J/m² off (root mean square), but the 24 of a metal on a carbide, nitride or boride, mostly measured as liquid drops and then raised by 28% (the median by which the solid metals' calculated surface energies exceed their liquids' measured surface tensions), were 1.3 J/m² too high on average, and their differences hardly beat predicting none (1.15 against 1.26 J/m²). The work functions of 41 faces, nearly all of elements, were 0.31 eV off, and 0.11 eV too low on average. Works between other compounds, and the distance, are unchecked. About a fifth of the library was added after this comparison: most of its magnets, ordered alloys and semimetals, every crystal of over 24 atoms, and those with Pr, Nd or a noble gas.", "properties": {"work of separation": {"bar": "missed, with an error in a change of 1.18 J/m², against a bar of 0.45 and 1.44 for predicting no change", "least_change_taken_as_resolved": "1.45 J/m²"}, "contact potential": {"bar": "missed, with an error in a change of 0.41 eV, against a bar of 0.30 and 0.82 for predicting no change", "least_change_taken_as_resolved": "0.45 eV"}}}, "warnings": ["Nothing tests how far the two crystals would react in time, or whether this interface could be grown. Other faces, endings or oxygen contents can give very different values."], "caution": "Some of these results are doubtful; see the notes after them.", "substrate": {"formula": "CoGe2", "space_group": "Cmce", "lattice_lengths_A": [10.748, 5.582, 5.584], "face": "(110)", "cells_in_the_ending": 1, "outer_planes_before_relaxing": "Co, Ge₂ at 0.6 Å, CoGe at 1.3 Å, CoGe at 2.4 Å", "on_the_relaxed_bare_face": "each element's outermost atom lies at a depth of 0.0 Å for Co and 0.3 Å for Ge", "bare_work_function_eV": 4.6}, "film": {"formula": "HfIr3", "space_group": "Pm-3m", "lattice_lengths_A": [3.926, 3.926, 3.926], "face": "(110)", "cells_in_the_ending": 1, "outer_planes_before_relaxing": "Ir₂, HfIr at 1.4 Å, Ir₂ at 2.8 Å", "on_the_relaxed_bare_face": "each element's outermost atom lies at a depth of 0.0 Å for Ir and 1.2 Å for Hf", "note": "The lattice lengths are the unstrained crystal's, and the bare levels the strained film's.", "bare_work_function_eV": 4.75}, "fit": "3 cells of HfIr₃(110) on 2 of CoGe₂(110), with [1-10] along [001], in 67.6 Å² and 120 atoms; the film is strained by +2.8% and +0.6% in the plane and −0.8% along its normal", "values": {"work_of_separation_J_per_m2": 4.39, "shortest_distance_across_A": 2.35, "contact_potential_eV": 0.16}, "standard_errors": {}, "definitions": {"work_of_separation_J_per_m2": "The energy to part the interface into two relaxed slabs, with the film still strained.", "shortest_distance_across_A": "The shortest distance between an atom of the substrate and one of the film.", "contact_potential_eV": "The film's work function less the substrate's, on the bare faces that join."}, "search": ["the learned potential PET-MAD, with D3's dispersion, relaxed 48 placings of 6 pairs of endings, and has a work of separation of 4.58 J/m² for this one", "CoGe₂ ends, before relaxing and in one cell of its face, in Co, Ge₂ at 0.6 Å, CoGe at 1.3 Å, CoGe at 2.4 Å", "HfIr₃ ends, before relaxing and in one cell of its face, in Ir₂, HfIr at 1.4 Å, Ir₂ at 2.8 Å"], "other_endings": ["in the same DFT with CoGe₂ ending in CoGe, Ge₂ at 0.8 Å, CoGe at 1.5 Å, CoGe at 2.6 Å, which ranks 0.20 J/m² behind: contact potential +0.07 eV and work of separation 4.05 J/m², with a bare work function of 4.68 eV for CoGe₂ and Ir–Ge nearest across (its joined cell's furthest atom, of Co, moved 2.61 Å; less sure, for a rearranged joined cell)", "in the same DFT with CoGe₂ ending in Ge, CoGe at 1.0 Å, Ge₂ at 1.7 Å, CoGe at 2.4 Å, which ranks 0.51 J/m² behind: contact potential +0.12 eV and work of separation 3.87 J/m², with a bare work function of 4.64 eV for CoGe₂ and Ir–Ge nearest across (its joined cell's furthest atom, of Ge, moved 0.72 Å)"], "bonding": "shortest distance across 2.35 Å (Ir–Ge, the film's atom first); contacts within 1.17 times their covalent radii and 0.7 Å of both atoms' shortest: Ir–Ge 25.1 per nm² at 2.35–2.94 Å, Ir–Co 13.3 per nm² at 2.46–2.90 Å, Hf–Co 1.5 per nm² at 2.71 Å, Hf–Ge 1.5 per nm² at 3.06 Å", "structure": {"cell_A": [[5.584, 0.0, 0.0], [0.0, 12.111, 0.0], [0.0, 0.0, 38.4]], "symbols": "Ge Ge Co Ge Ge Co Ge Ge Co Ge Ge Co Ge Ge Co Ge Ge Co Ge Ge Co Ge Ge Co Ge Ge Co Ge Ge Co Ge Ge Co Ge Ge Co Ge Ge Co Ge Ge Co Ge Ge Co Ge Ge Co Ge Ge Co Ge Ge Co Ge Ge Co Ge Ge Co Hf Ir Ir Ir Hf Ir Ir Ir Hf Ir Ir Ir Hf Ir Ir Ir Hf Ir Ir Ir Hf Ir Ir Ir Hf Ir Ir Ir Hf Ir Ir Ir Hf Ir Ir Ir Hf Ir Ir Ir Hf Ir Ir Ir Hf Ir Ir Ir Hf Ir Ir Ir Hf Ir Ir Ir Hf Ir Ir Ir", "substrate_atoms": 60, "positions_from_the_learned_potential_A": [[1.45, 0.25, 6.66], [3.92, 0.58, 7.24], [0.05, 2.07, 7.65], [1.42, 3.97, 7.98], [4.2, 3.94, 8.06], [0.0, 5.83, 8.75], [1.91, 1.33, 8.93], [4.71, 1.8, 9.8], [2.8, 3.31, 10.01], [1.4, 5.18, 10.56], [4.19, 5.2, 10.57], [2.8, 1.06, 11.17], [0.89, 2.6, 11.38], [3.68, 3.07, 12.27], [0.0, 4.6, 12.47], [1.4, 0.45, 13.04], [4.19, 0.46, 13.06], [0.01, 2.34, 13.68], [1.94, 3.88, 13.83], [4.8, 4.43, 14.66], [2.73, 5.92, 14.94], [1.58, 1.77, 15.46], [4.35, 1.45, 15.56], [3.09, 3.62, 15.96], [0.83, 5.4, 16.24], [3.51, 5.79, 17.15], [0.54, 1.13, 17.47], [1.7, 3.42, 17.71], [4.57, 2.85, 17.64], [5.33, 4.93, 18.27], [1.45, 6.31, 6.66], [3.92, 6.63, 7.24], [0.05, 8.13, 7.65], [1.42, 10.02, 7.98], [4.2, 10.0, 8.06], [0.0, 11.89, 8.75], [1.91, 7.38, 8.93], [4.71, 7.86, 9.8], [2.8, 9.37, 10.01], [1.4, 11.23, 10.56], [4.19, 11.26, 10.57], [2.8, 7.11, 11.17], [0.89, 8.65, 11.38], [3.68, 9.13, 12.27], [0.0, 10.66, 12.47], [1.4, 6.51, 13.04], [4.19, 6.52, 13.06], [5.57, 8.45, 13.66], [1.91, 9.95, 13.85], [4.65, 10.41, 14.86], [2.78, 11.88, 14.94], [1.32, 7.87, 15.55], [4.12, 7.8, 15.47], [2.75, 9.62, 16.2], [1.11, 11.17, 16.64], [2.69, 0.64, 18.36], [5.42, 7.24, 17.4], [1.81, 8.65, 18.27], [4.56, 9.3, 17.88], [4.41, 11.5, 16.98], [4.83, 0.72, 31.74], [2.04, 0.72, 31.71], [0.65, 2.74, 30.55], [3.44, 2.74, 30.54], [2.04, 0.72, 29.08], [4.84, 0.72, 29.13], [3.45, 2.74, 27.74], [0.64, 2.74, 27.74], [4.84, 0.72, 26.35], [2.04, 0.72, 26.35], [0.65, 2.74, 24.98], [3.44, 2.74, 24.98], [2.05, 0.71, 23.6], [4.84, 0.71, 23.58], [3.45, 2.71, 22.27], [0.63, 2.73, 22.26], [4.79, 0.65, 20.82], [1.98, 0.71, 20.84], [0.52, 2.76, 19.64], [3.25, 2.78, 19.61], [4.83, 4.76, 31.74], [2.04, 4.76, 31.71], [0.65, 6.78, 30.55], [3.44, 6.77, 30.54], [2.04, 4.76, 29.08], [4.84, 4.76, 29.13], [3.45, 6.78, 27.74], [0.64, 6.78, 27.74], [4.84, 4.76, 26.35], [2.04, 4.76, 26.35], [0.65, 6.78, 24.98], [3.44, 6.78, 24.98], [2.05, 4.76, 23.58], [4.83, 4.77, 23.62], [3.43, 6.83, 22.2], [0.64, 6.8, 22.25], [4.8, 4.8, 20.94], [2.03, 4.79, 20.83], [0.84, 6.75, 19.58], [3.54, 6.74, 19.37], [4.83, 8.8, 31.74], [2.04, 8.79, 31.71], [0.65, 10.81, 30.55], [3.44, 10.81, 30.54], [2.04, 8.8, 29.08], [4.84, 8.8, 29.13], [3.45, 10.81, 27.74], [0.64, 10.81, 27.74], [4.84, 8.8, 26.35], [2.04, 8.8, 26.35], [0.65, 10.82, 24.98], [3.44, 10.81, 24.98], [2.03, 8.81, 23.61], [4.83, 8.8, 23.58], [3.46, 10.79, 22.2], [0.67, 10.81, 22.17], [4.91, 8.78, 20.85], [2.09, 8.82, 20.8], [0.65, 10.87, 19.2], [3.41, 10.75, 19.48]], "relaxed_positions_A": [[1.45, 0.25, 6.66], [3.92, 0.58, 7.24], [0.05, 2.07, 7.65], [1.42, 3.97, 7.98], [4.2, 3.94, 8.06], [0.0, 5.83, 8.75], [1.91, 1.33, 8.93], [4.71, 1.8, 9.8], [2.8, 3.31, 10.01], [1.4, 5.18, 10.56], [4.19, 5.2, 10.57], [2.8, 1.06, 11.17], [0.89, 2.6, 11.38], [3.68, 3.07, 12.27], [0.0, 4.6, 12.47], [1.4, 0.45, 13.04], [4.19, 0.46, 13.06], [0.02, 2.34, 13.71], [1.93, 3.89, 13.83], [4.79, 4.44, 14.68], [2.74, 5.89, 14.98], [1.55, 1.72, 15.5], [4.35, 1.44, 15.58], [3.05, 3.6, 15.96], [0.84, 5.37, 16.27], [3.53, 5.77, 17.19], [0.5, 1.1, 17.56], [1.69, 3.35, 17.73], [4.55, 2.85, 17.65], [5.35, 4.91, 18.31], [1.45, 6.31, 6.66], [3.92, 6.63, 7.24], [0.05, 8.13, 7.65], [1.42, 10.02, 7.98], [4.2, 10.0, 8.06], [0.0, 11.89, 8.75], [1.91, 7.38, 8.93], [4.71, 7.86, 9.8], [2.8, 9.37, 10.01], [1.4, 11.23, 10.56], [4.19, 11.26, 10.57], [2.8, 7.11, 11.17], [0.89, 8.65, 11.38], [3.68, 9.13, 12.27], [0.0, 10.66, 12.47], [1.4, 6.51, 13.04], [4.19, 6.52, 13.06], [5.58, 8.46, 13.66], [1.91, 9.93, 13.85], [4.65, 10.39, 14.85], [2.77, 11.84, 14.95], [1.32, 7.84, 15.56], [4.14, 7.78, 15.48], [2.75, 9.6, 16.2], [1.12, 11.18, 16.6], [2.7, 0.63, 18.41], [5.45, 7.24, 17.45], [1.73, 8.68, 18.3], [4.49, 9.26, 17.89], [4.41, 11.45, 16.98], [4.84, 0.71, 31.77], [2.05, 0.71, 31.74], [0.66, 2.73, 30.57], [3.45, 2.73, 30.56], [2.05, 0.71, 29.1], [4.85, 0.71, 29.15], [3.46, 2.73, 27.77], [0.65, 2.73, 27.76], [4.84, 0.71, 26.38], [2.05, 0.71, 26.38], [0.66, 2.73, 25.0], [3.45, 2.73, 25.0], [2.06, 0.69, 23.64], [4.85, 0.69, 23.61], [3.46, 2.7, 22.3], [0.63, 2.72, 22.3], [4.8, 0.65, 20.86], [1.99, 0.7, 20.88], [0.53, 2.74, 19.68], [3.27, 2.78, 19.63], [4.84, 4.75, 31.77], [2.05, 4.75, 31.74], [0.66, 6.76, 30.57], [3.45, 6.76, 30.56], [2.05, 4.75, 29.1], [4.85, 4.75, 29.15], [3.46, 6.76, 27.77], [0.65, 6.76, 27.76], [4.84, 4.75, 26.38], [2.05, 4.75, 26.38], [0.66, 6.77, 25.0], [3.45, 6.77, 25.0], [2.05, 4.75, 23.62], [4.83, 4.75, 23.64], [3.46, 6.81, 22.23], [0.64, 6.78, 22.27], [4.8, 4.78, 20.96], [2.03, 4.76, 20.9], [0.87, 6.71, 19.63], [3.55, 6.75, 19.41], [4.84, 8.78, 31.77], [2.05, 8.78, 31.74], [0.66, 10.8, 30.57], [3.45, 10.8, 30.56], [2.05, 8.79, 29.1], [4.85, 8.78, 29.15], [3.46, 10.8, 27.77], [0.65, 10.8, 27.76], [4.84, 8.78, 26.38], [2.05, 8.79, 26.38], [0.66, 10.8, 25.0], [3.45, 10.8, 25.0], [2.05, 8.8, 23.63], [4.85, 8.79, 23.61], [3.47, 10.78, 22.22], [0.67, 10.8, 22.19], [4.92, 8.77, 20.88], [2.11, 8.82, 20.82], [0.67, 10.93, 19.15], [3.45, 10.74, 19.51]], "largest_force_eV_per_A": 0.032}, "notes_on_the_results": {"warnings": ["The joined cell has rearranged, moving an atom of Co in CoGe₂ by 2.1 Å, and another search could end elsewhere.", "Alone, the slab of CoGe₂ has rearranged, moving an atom of Co by 2.2 Å, much as in the joined cell. Its bare levels are that slab's, and the work is measured against it."]}, "run_times": ["structure search with the learned potential PET-MAD and D3 (120 atoms): 244 s on 16 vCPUs (Intel Xeon).", "r²SCAN+rVV10 relaxation of a slab in our DFT code, 7 runs (60 to 120 atoms): 74 to 1,761 s each on 16 vCPUs (AMD EPYC, Intel Xeon).", "r²SCAN+rVV10 single point of a slab in our DFT code, 3 runs (120 atoms): 223 to 362 s each on 60 vCPUs (Intel Xeon).", "r²SCAN+rVV10 single point of a slab in our DFT code, 4 runs (60 atoms): 44 to 208 s each on 16 vCPUs (AMD EPYC, Intel Xeon)."]}